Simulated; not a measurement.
{"formula": "RaSe3", "space_group": "P-42_1m", "property": "spin–orbit splittings at the band edges", "method": {"name": "r²SCAN with spin–orbit coupling", "program": "dft", "known_error": "In our tests on 11 semiconductors with no atom heavier than tellurium, r²SCAN's split-off energies were typically 5% under the measured ones (in Carrier and Wei, arXiv:cond-mat/0403409), while its gaps are usually too narrow, and its spin splittings have had only one test against measurement (Sakano et al., arXiv:1205.3005)."}, "notes": ["The bands, and so the gap, were made self-consistent with spin–orbit coupling, with no atom moved.", "Coordinates of k are in the reciprocal axes of the conventional cell.", "The remaining notes are on the crystal's structure and ground state.", "Nearly all the compounds of Ra from which the hull is built are copies of like elements' compounds, so a missing competing phase is likelier than usual.", "The gap in r²SCAN+rVV10 is typically 20 to 30% too narrow, by our tests."], "structure": {"cell": {"a": 7.417, "c": 4.347}, "sites": [["Ra", "2a", 0, 0, 0], ["Se", "2c", 0, 0.5, 0.1805], ["Se", "4e", 0.1885, 0.6885, 0.4856]], "relaxed_in": "r²SCAN+rVV10", "starting_structure": "a guess, made by putting other elements into another crystal's structure, with its cell estimated from like compounds, by learned potentials and a fit to DFT's volumes"}, "values": {"r²SCAN_gap_without_the_coupling_eV": 1.36, "r²SCAN_gap_with_the_coupling_eV": 1.28, "valence_top_at": "Γ", "conduction_bottom_at": "near k = (0.01, 0, 0.15)", "valence_spin_splitting_meV": 0, "valence_spin_splitting_coefficient_α_eV_Å": "under 0.05", "conduction_spin_splitting_meV": 1}, "ground_state": {"method": "r²SCAN+rVV10", "program": "dft", "energy_above_hull_meV_per_atom": 0, "magnetic_order": "none"}, "notes_on_the_results": {"notes": ["Without the coupling, neither edge is a threefold level that lies clear of the other bands, so no split-off energy is given.", "Spins at the valence edge: the band's two branches lie within 1 meV of each other. Near Γ they have no splitting that is linear in k, or one with a coefficient under 0.05 eV Å. The fit gives about 0.022, which is too small to be resolved here.", "Spins at the conduction edge: the band's two branches lie 1.0 meV apart. The edge is a valley away from the k-points at which time reversal makes them meet, so it has no linear coefficient. Of such points the band comes nearest to the edge at Γ, 86 meV higher, near which its branches part by 2αk, with α of 0.13 eV Å across [0 0 1] and next to nothing along it."]}, "run_times": {"this_property": ["r²SCAN single point, 2 runs (8 atoms): 11 s (54 k-points) and 22 s (160 k-points) on 4 vCPUs (AMD EPYC).", "r²SCAN single point with band energies, 2 runs (8 atoms, 54 k-points): 13 s (bands at 9 k-points) and 32 s (bands at 47 k-points) on 4 vCPUs (AMD EPYC).", "r²SCAN+SOC single point with band energies (8 atoms, 54 k-points, with a search for the band edges over many further k-points): 3.0 min on 16 vCPUs (AMD EPYC).", "Together these used 53 vCPU-minutes."]}}